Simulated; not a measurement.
{"formula": "C7NBrF4", "space_group": "Pna2_1", "property": "relaxed structure and formation energy", "method": {"name": "r²SCAN+rVV10", "program": "dft", "known_error": "On crystals of molecules or chains in our tests, it missed measured formation enthalpies by 0.07 eV per atom and volumes by 3% on average. Its competing phases and elements may have used any of our builds. Put on one zero, their energies agreed within 0.13 meV per atom in nine of ten, but about one magnetic run in fifty ended in another state."}, "notes": ["A learned potential took the relaxation's first steps, and DFT finished it. No distortion of lower symmetry was looked for, except any that an order of spins or orbitals brings, so the crystal may be unstable against one.", "The hull is built from a list of measured and predicted phases of these elements, in the same method. Most of those were relaxed by a learned potential and then loosely by DFT, which in a few left the potential's cell as it was.", "The cohesive energy is relative to free atoms, and not to free molecules.", "A label such as C1 counts that element's sites, in the structure's order.", "Our list of phases has no other structure of this formula, so none was compared.", "In a crystal of molecules, the gap in r²SCAN+rVV10 was typically 35 to 45% narrower than by G₀W₀ in our tests."], "structure": {"cell": {"a": 14.193, "b": 8.222, "c": 6.024}, "sites": [["C", "4a", 0.0795, 0.23, 0], ["C", "4a", 0.0908, 0.3673, 0.1299], ["C", "4a", 0.113, 0.0801, 0.0721], ["C", "4a", 0.1336, 0.3574, 0.3385], ["C", "4a", 0.1417, 0.4968, 0.4743], ["C", "4a", 0.1562, 0.0693, 0.2788], ["C", "4a", 0.1665, 0.206, 0.4098], ["N", "4a", 0.1461, 0.6102, 0.5872], ["Br", "4a", 0.1062, 0.8974, 0.8896], ["F", "4a", 0.0366, 0.2438, 0.8047], ["F", "4a", 0.0612, 0.5101, 0.0552], ["F", "4a", 0.1904, 0.9288, 0.3508], ["F", "4a", 0.2101, 0.193, 0.6038]], "relaxed_in": "r²SCAN+rVV10", "before_relaxation": {"source": "a measured one from the Crystallography Open Database", "space_group": "Pna2_1", "cell": {"a": 14.674, "b": 8.28, "c": 6.137}, "sites": [["C", "4a", 0.079, 0.228, 0], ["C", "4a", 0.0912, 0.3622, 0.125], ["C", "4a", 0.1136, 0.0794, 0.0696], ["C", "4a", 0.1334, 0.3548, 0.3288], ["C", "4a", 0.1422, 0.4944, 0.4652], ["C", "4a", 0.1548, 0.0694, 0.2696], ["C", "4a", 0.1652, 0.2038, 0.3987], ["N", "4a", 0.1477, 0.6043, 0.5763], ["Br", "4a", 0.105, 0.8975, 0.8885], ["F", "4a", 0.0383, 0.2417, 0.8058], ["F", "4a", 0.0608, 0.5055, 0.0543], ["F", "4a", 0.1884, 0.9289, 0.3397], ["F", "4a", 0.2082, 0.1912, 0.5892]]}}, "values": {"formation_energy_eV_per_atom": -0.444, "energy_above_hull_meV_per_atom": 343, "cohesive_energy_eV_per_atom": 5.35, "band_gap_eV": 3.44, "gap_is_direct": true, "least_direct_gap_eV": 3.44, "density_g_per_cm3": 2.4, "volume_Å3_per_atom": 13.52, "magnetic_order": "none", "dimensions_of_bonding": 0, "is_polar": true, "nearest_neighbours_Å": {"C–N": 1.16, "C–F": 1.33, "C–C": 1.38, "C–Br": 1.86}, "neighbours": {"C1, C2, C6 and C7": "1 F at 1.33 Å and 2 C at 1.38 to 1.40 Å", "C3": "2 C at 1.39 Å (119° apart) and 1 Br at 1.86 Å", "C4": "3 C (2 at 1.40 and 1 at 1.41 Å)", "C5": "1 N at 1.16 Å and 1 C at 1.41 Å (N–C–C 178°)", "N": "1 C at 1.16 Å", "Br": "1 C at 1.86 Å", "F1, F2, F3 and F4": "1 C at 1.33 Å"}, "lowest_mixture_of_other_formulas": [{"formula": "C", "share_of_atoms": 0.462}, {"formula": "CF4", "space_group": "C2/c", "share_of_atoms": 0.385, "formation_energy_eV_per_atom": -2.036, "structure_is_from": "the Materials Project"}, {"formula": "N2", "space_group": "P4_2/mnm", "share_of_atoms": 0.077, "formation_energy_eV_per_atom": -0.047, "structure_is_from": "the Materials Project"}, {"formula": "Br2", "share_of_atoms": 0.077}], "energy_above_that_mixture_meV_per_atom": 343}, "measured": ["Measured at 180 K: a = 14.674 Å, b = 8.280 Å and c = 6.137 Å (Bond et al., Chemical Communications, 2001; COD 7114977). The relaxed volume is 5.7% smaller. In the measured cell, the relaxed fractional coordinates put every atom within 0.07 Å of its measured place.", "Measured: volume 14.34 Å³/atom (180 K, diffraction)."], "notes_on_the_results": {"notes": ["Its volume ends 6% smaller than in the measured structure from which it began. The calculation leaves out thermal and zero-point expansion.", "The strongest bonds, judged by their lengths, form separate C₇NBrF₄ groups, and the shortest contact between those is F–F at 2.78 Å.", "The formation energy is relative to graphite, N₂ molecules, solid Br₂ and F₂ molecules.", "The relaxed crystal is itself among the listed phases, and the Materials Project or the COD lists a sample in its space group.", "No moments survive from a start with parallel spins.", "The band gap is direct, at Γ."]}, "run_times": {"relaxation_and_ground_state": ["The learned potential PET-MAD, first guess at the structure, which DFT may not use (52 atoms): 24 s on 4 vCPUs (Intel Xeon).", "r²SCAN+rVV10 single point (52 atoms, 12 k-points, spin-polarised): 33 s on 16 vCPUs (Intel Xeon).", "r²SCAN+rVV10 relaxation, 2 runs (52 atoms): 32 s (60 k-points, 2 steps) and 39 s (12 k-points, 9 steps) on 16 vCPUs (Intel Xeon).", "r²SCAN+rVV10 single point with band energies, 2 runs (52 atoms, 18 k-points): 16 s (bands at 7 k-points) and 1.9 min (bands at 80 k-points) on 16 vCPUs (Intel Xeon).", "Together these used 63 vCPU-minutes."]}}